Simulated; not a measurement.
{"formula": "SnGeTe2", "space_group": "R3m", "property": "point defect", "of": {"defect": "As on Ge's site"}, "method": {"name": "HSE06 supercell at one k-point, with the atoms held where r²SCAN+rVV10 left them after a search in PBEsol, and corrected for its size", "program": "VASP 6.6.1, with our DFT code for the band gap and the permittivities, our DFT code for the step to the valence-band top, and pydefect 0.10.1 for the correction", "known_error": "Twenty donors' levels were 0.13 eV from measured ones on average, but the eight deeper than 0.1 eV were 0.3 off and the worst 1.2. Any check of this hybrid's levels against measurement, here or in the notes, used r²SCAN's step from the supercell's highest filled level to the valence-band top. None was repeated with the hybrid's own step, which is used here. That step is calculated in our DFT code, and is taken to be the same in VASP. At its one k-point the perfect supercell has relaxed to a structure that differs by 0.06 Å (root mean square) from the crystal's own cell. The band edges are that cell's, and the supercell's may differ, so the levels' places in the gap are less sure."}, "notes": ["Charges from +1 to −1 were calculated, in a supercell of 48 atoms whose images lie 12.0 Å apart. There, at one mean-value k-point, away from Γ, VASP relaxed nine defect structures with PBEsol, and then, with r²SCAN+rVV10, the best at each charge that the defect held. A relaxation stops, often at its first step in the second functional, once it is predicted to gain under 4 meV more in the first or 8 meV in the second, and that gain is counted. One that runs out of steps may have up to 50 meV left. The size correction (after Kumagai and Oba) uses a static permittivity of 23 to 30 by axis.", "Only the nearest neighbours are listed, so longer bonds may be left out.", "The remaining notes are on the crystal's structure and ground state.", "With spin–orbit coupling a gap in r²SCAN+rVV10 is usually too narrow, so it needn't be nearer the real one than the gap without."], "caution": "Some of these results are doubtful; see the notes after them.", "values": {"host_band_gap_eV": 0.28, "stable_charges": [1, -1], "further_charges_may_be_stable": true, "transition_levels": [{"charges": "+1/-1", "above_valence_band_eV": 0.19, "below_conduction_band_eV": 0.1}]}, "structure": {"cell": {"a": 4.184, "c": 24.708}, "sites": [["Sn", "3a", 0, 0, 0], ["Ge", "3a", 0, 0, 0.1752], ["Te", "3a", 0, 0, 0.5974], ["Te", "3a", 0, 0, 0.7841]], "relaxed_in": "r²SCAN+rVV10", "starting_structure": "a calculated one from the Alexandria database"}, "ground_state": {"method": "r²SCAN+rVV10", "program": "our DFT code", "energy_above_hull_meV_per_atom": 63, "magnetic_order": "none"}, "notes_on_the_results": {"notes": ["VASP then ran HSE06 on three of the defect's structures and on the perfect cell, with the atoms held. Those are the states that were stable in r²SCAN or might become so, and the hybrid hasn't tested any other charge. The valence-band top is the perfect cell's highest level, moved by HSE06's own step from its k-point to the true top, and the gap of 0.3 eV is HSE06's by our DFT code. Spin–orbit coupling is left out, and may narrow that gap by up to a few tenths of an eV. The step from the perfect cell's highest filled level to the valence-band top is 0.33 eV, by two HSE06 runs in our DFT code on r²SCAN+rVV10's structures: the perfect supercell at its one k-point, and the crystal's own cell on a k-mesh. Having only one k-point shifts that level, usually downwards through the exact exchange, and counting the step from it cancels that error.", "As the Fermi level rises through the gap, the defect's charge goes from +1 to −1. (+1/−1) lies 0.19 eV above the valence-band top and 0.10 eV below the conduction-band bottom. It takes more than one electron at once, but there the charge 0 lies 0.04 eV higher, so near that a negative U isn't shown.", "At a charge of +1, it has 6 Te at 2.69 to 3.44 Å, where Ge had 6 Te at 2.81 to 3.26 Å. At a charge of −1, it has 6 Te at 2.69 to 3.27 Å, where Ge had 6 Te at 2.81 to 3.26 Å, and lies 0.3 Å off the site.", "The level (+1/−1) lies so near the conduction-band bottom that the charge −1 may not be stable.", "The remaining notes are on the crystal's structure and ground state.", "Another structure of this formula, one from Alexandria in space group R-3m, lies 27 meV per atom below the crystal.", "In r²SCAN+rVV10, a gap as narrow as this crystal's is often half the real one, or less."]}, "run_times": {"this_property": ["Our DFT code, r²SCAN single point, 2 runs (4 atoms): 3 s (100 k-points) and 6 s (392 k-points) on 4 vCPUs (AMD EPYC).", "Our DFT code, r²SCAN single point with band energies, 6 runs (4 atoms): from 4 s (242 k-points, bands at 9 k-points) to 9 s (242 k-points, bands at 151 k-points) on 4 vCPUs (AMD EPYC), summing to 40 s.", "Our DFT code, HSE06 single point with band energies (4 atoms, 196 k-points, bands at 7 k-points): 1.7 min on 16 vCPUs (AMD EPYC).", "Our DFT code, r²SCAN DFPT Γ-point phonons, permittivity and Born charges with their ground state (4 atoms, 242 k-points, 1,024-point k-mesh for the density and further k-points of its own for the field's response): 35 s on 16 vCPUs (AMD EPYC).", "pydefect, finite-size charge corrections, 10 runs: 2 to 3 s each on 4 vCPUs, summing to 23 s.", "Our DFT code, HSE06 single point of the perfect supercell for the step to the valence-band top (48 atoms, 1 k-point): 36 s on 16 vCPUs (Intel Xeon).", "Our DFT code, HSE06 single point with band edges for the step to the valence-band top (4 atoms, 147 k-points): 18 s on 16 vCPUs (Intel Xeon).", "Its runs, timed or not, include those on the perfect crystal, and the semilocal search for the defect's structures."]}}